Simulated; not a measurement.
{"formula": "Y2ScVO6", "space_group": "R3", "property": "magnetic ground state among collinear orders", "method": {"name": "r²SCAN+U (U = 1 eV on V)", "program": "dft", "known_error": "On oxides and halides with a U in our tests, it told rightly whether a magnet has a net moment or is an antiferromagnet in 158 of 184, missed measured ordered moments by 0.3 μB on average, and gave an order to 10 of 11 that really have none. Its competing phases and elements may have used one too. Put on one zero, their energies agreed within 0.13 meV per atom in nine of ten, but about one magnetic run in fifty ended in another state."}, "notes": ["The moments are spins alone, and a site's is that within a sphere whose radius is about 0.4 of its atom's shortest bond.", "In our tests on oxides, the gap in r²SCAN with a U missed measured ones by 0.5 eV on average, and was about as often too wide as too narrow."], "caution": "Some of these results are doubtful; see the notes after them.", "values": {"magnetic_order": "antiferromagnetic", "kind_of_order_is_decided_in_this_method": false, "net_moment_μB_per_formula_unit": 0.0, "site_moments_μB": {"V": [1.53, -1.53]}, "list_of_orders": [{"order": "the ground state's order (spins opposed in 2/3 of the V–V pairs at 5.50 Å and 1/3 at 5.66 Å)", "energy_meV_per_magnetic_atom": -0.3}, {"order": "spins opposed in 2/3 of the V–V pairs at 5.50 Å and 2/3 at 5.66 Å", "energy_meV_per_magnetic_atom": -0.1}, {"order": "parallel spins", "energy_meV_per_magnetic_atom": 0}, {"order": "spins opposed in none of the V–V pairs at 5.50 Å and all at 5.66 Å", "energy_meV_per_magnetic_atom": 0.1}]}, "structure": {"cell": {"a": 5.496, "c": 14.077}, "sites": [["Y", "3a", 0, 0, 0], ["Y", "3a", 0, 0, 0.4969], ["Sc", "3a", 0, 0, 0.2209], ["V", "3a", 0, 0, 0.7179], ["O", "9b", 0.0639, 0.3464, 0.7876], ["O", "9b", 0.0702, 0.7121, 0.2898]], "relaxed_in": "r²SCAN+U (U = 1 eV on V)", "starting_structure": "a calculated one from the Alexandria database"}, "ground_state": {"method": "r²SCAN+U", "program": "dft", "energy_above_hull_meV_per_atom": 59}, "notes_on_the_results": {"notes": ["By their coarse meshes of k-points, the list's energies can be several meV off.", "The lowest orders that were compared lie within 1 meV per magnetic atom of each other, so in this method the crystal would order only below about 10 K, if at all, unless other pairs of spins couple more strongly.", "The magnetic order is undecided, since the lowest states are too close to rank with confidence. One of them has a net moment of 2.0 μB per formula unit, and the values are for another. Spins are opposed in 2/3 of the V–V pairs at 5.50 Å and in 1/3 at 5.66 Å. The spins form alternating (101) layers, 4.5 Å apart.", "This is the lowest state found from five collinear starts. The list's distances and energies, per V, are from rougher runs with fewer k-points, on the structure relaxed from parallel spins. With the full k-points, and relaxed only where that promised a gain, this state lies 0.3 meV per V below parallel spins. Relaxing this order promised next to no gain, so its structure is the one to which the parallel start relaxed. The gap depends on the order: in r²SCAN+U and on the same k-points, another state, with a net moment of 2.0 μB per formula unit, has a gap that is 0.07 eV narrower. In the rougher runs, an opposed order at +0.1 meV per V has a gap in r²SCAN+U that is 0.14 eV wider than parallel spins'. The list leaves out the state without moments, which lies at +1876.", "The electrons with a U may settle in several states, and this is the lowest that a search found in this cell."]}}